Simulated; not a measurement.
{"formula": "Ti2ZnAl", "space_group": "P4/mmm", "property": "Bader charges", "method": {"name": "r²SCAN, with Bader's analysis of the density", "program": "our DFT code", "known_error": "In our tests on over 100 crystals, our DFT code's and VASP's mean charges of an element differed by 0.01 e in the median, and by about 0.3 e at most, in perchlorates, where our DFT code's match a calculation with all the electrons."}, "notes": ["A Bader charge is not an oxidation state: in a salt it's usually smaller, and in an alloy it also counts how the atoms share the space.", "Our own script averages the atoms' charges, and gives any maximum of the density on a bond between two like atoms of a non-metal or metalloid to those atoms.", "Electrons between the atoms, as in an electride, count as an atom's unless the density has a maximum there.", "The remaining notes are on the crystal's structure and ground state.", "A non-collinear magnetic order, of which none was calculated, may be lower.", "r²SCAN can give a metal moments that are too large, or that the real one lacks, and can choose the wrong order."], "caution": "The crystal's structure or ground state is in some doubt; see the notes after the results.", "structure": {"cell": {"a": 2.804, "c": 8.048}, "sites": [["Ti", "2g", 0, 0, 0.2429], ["Zn", "1c", 0.5, 0.5, 0], ["Al", "1d", 0.5, 0.5, 0.5]], "relaxed_in": "r²SCAN", "starting_structure": "a calculated one from the Open Quantum Materials Database"}, "values": {"mean_charges_e": {"Ti": 0.91, "Zn": -1.01, "Al": -0.82}, "mean_basin_volumes_Å3": {"Ti": 12.6, "Zn": 18.6, "Al": 19.6}}, "ground_state": {"method": "r²SCAN", "program": "our DFT code", "energy_above_hull_meV_per_atom": 1, "magnetic_order": "ferromagnetic", "kind_of_order_is_decided_in_this_method": false}, "notes_on_the_results": {"notes": ["The remaining notes are on the crystal's structure and ground state.", "The magnetic order is undecided, since the lowest states are too close to rank with confidence."]}, "run_times": {"this_property": ["Our DFT code, r²SCAN single point with Bader charges, 2 runs (4 atoms, 3,456 k-points, spin-polarised): 66 s to 1.9 min each on 4 vCPUs (AMD EPYC)."]}}